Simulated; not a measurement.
{"formula": "Mg3ZnS4", "space_group": "P-43m", "property": "lattice thermal conductivity", "of": {"temperature_K": 600}, "method": {"name": "the phonons' Boltzmann equation with three-phonon, four-phonon and isotope scattering, and wave-like tunnelling between branches, on forces from r²SCAN", "program": "The DFT code, phono3py 4.13 and FourPhonon 1.3, with our own scripts for the force constants", "known_error": "In our test of r²SCAN near 300 K on 44 crystals that are bonded in three dimensions, it lay typically 13% above single crystals' measured values and 50% above polycrystals', and one in ten was off by a factor of 2."}, "notes": ["Mg and Zn are ordered here on sites with like surroundings, over which a real sample may mix them at random. The conductivity is the ordered model's. Scattering by disorder is left out, so the disordered alloy's may be several times lower, above all where it mixes unlike masses.", "The conductivity is a mean over directions, for the perfect lattice as it is at 0 K, whether or not that survives to this temperature.", "The force constants were fitted to the forces in 78 randomly displaced supercells, with Born charges found by perturbation theory with r²SCAN.", "The strongest bonds set the cubic forces' share, which says little of a loosely held atom.", "The carriers' medians are weighted by the heat that each mode carries, and that of the free path needn't be the product of the other two. These medians follow whichever modes still carry the heat, so more scattering can raise them.", "Branches are counted from the lowest at each wavevector.", "The phonons' mesh has 1,331 wavevectors, and a listed mode's share of the heat is that of all its equivalent wavevectors together. The modes nearest Γ also stand for the longer waves that the mesh misses, so their shares, and those of the lowest frequencies, depend on the mesh. The four-phonon rates are sampled at random, so the lifetime and share of a mode that is scattered mostly that way can be far off.", "Tunnelling between branches is in the conductivity, and is left out of the shares of the heat and of the medians.", "The grains' walls are taken to scatter every phonon.", "Wavevectors q are in the reciprocal axes of the conventional cell.", "The remaining notes are on the crystal's structure and ground state.", "The gap in r²SCAN is typically 20 to 30% too narrow, by our tests."], "values": {"conductivity_W_per_m_K": 8.0, "isotopically_pure_conductivity_W_per_m_K": 8.2, "conductivity_in_100_nm_grains_W_per_m_K": 5.2, "frequency_below_which_heat_is_carried_in_100_nm_grains_cm-1": {"50%": 85, "90%": 186}, "percent_of_heat_by_the_lowest_three_branches_in_100_nm_grains": 57, "lattice_thermal_diffusivity_mm2_per_s": 4.4, "isochoric_heat_capacity_MJ_per_m3_K": 1.83, "heat_carriers": {"median_free_path_nm": 30, "median_speed_km_per_s": 3.1, "median_lifetime_ps": 9.7, "percent_of_heat_capacity_that_carries_half_the_heat": 1.8}, "frequency_below_which_heat_is_carried_cm-1": {"50%": 64, "90%": 160}, "percent_of_heat_by_frequency_cm-1": {"0 to 20": 12, "20 to 40": 16, "40 to 60": 17, "60 to 80": 16, "80 to 100": 10, "100 to 120": 6, "120 to 140": 7, "140 to 160": 6, "160 to 180": 2, "180 to 200": 3, "over 200": 5}, "percent_of_heat_by_branch": {"1": 27, "2": 26, "3": 18, "4": 1, "5": 2, "6": 5, "7 to 24": 22}, "modes_that_carry_the_most_heat": [{"branch": 2, "at": "q = (1/11, 0, 0)", "equivalent_wavevectors": 6, "frequency_cm-1": 19, "speed_km_per_s": 3.5, "lifetime_ps": 180, "percent_of_heat": 5.6}, {"branch": 1, "at": "q = (1/11, 0, 0)", "equivalent_wavevectors": 6, "frequency_cm-1": 19, "speed_km_per_s": 3.5, "lifetime_ps": 180, "percent_of_heat": 5.6}, {"branch": 3, "at": "q = (1/11, 0, 0)", "equivalent_wavevectors": 6, "frequency_cm-1": 31, "speed_km_per_s": 5.6, "lifetime_ps": 56, "percent_of_heat": 4.5}, {"branch": 3, "at": "q = (1/11, 1/11, 0)", "equivalent_wavevectors": 12, "frequency_cm-1": 47, "speed_km_per_s": 6.0, "lifetime_ps": 24, "percent_of_heat": 3.8}, {"branch": 1, "at": "q = (2/11, 1/11, 0)", "equivalent_wavevectors": 24, "frequency_cm-1": 33, "speed_km_per_s": 3.5, "lifetime_ps": 37, "percent_of_heat": 3.0}, {"branch": 3, "at": "q = (2/11, 1/11, 0)", "equivalent_wavevectors": 24, "frequency_cm-1": 71, "speed_km_per_s": 5.3, "lifetime_ps": 11, "percent_of_heat": 2.2}, {"branch": 2, "at": "q = (1/11, 1/11, 0)", "equivalent_wavevectors": 12, "frequency_cm-1": 31, "speed_km_per_s": 3.8, "lifetime_ps": 34, "percent_of_heat": 2.2}, {"branch": 2, "at": "q = (2/11, 1/11, 1/11)", "equivalent_wavevectors": 24, "frequency_cm-1": 40, "speed_km_per_s": 3.0, "lifetime_ps": 35, "percent_of_heat": 2.0}], "heat_capacity_weighted_anharmonic_linewidth_percent_of_frequency": 2.1, "cubic_forces_at_classical_thermal_displacements_percent_of_harmonic": 29, "four_phonon_percent_of_heat_carrying_phonons_scattering": 17, "tunnelling_percent_of_conductivity": 4}, "structure": {"cell": {"a": 5.594}, "sites": [["Mg", "3c", 0, 0.5, 0.5], ["Zn", "1a", 0, 0, 0], ["S", "4e", 0.2437, 0.2437, 0.2437]], "relaxed_in": "r²SCAN", "starting_structure": "a calculated one from the Alexandria database"}, "ground_state": {"method": "r²SCAN", "program": "dft", "energy_above_hull_meV_per_atom": 35, "magnetic_order": "none"}, "notes_on_the_results": {"notes": ["The conductivity would be 22% higher without four-phonon scattering, and 2% lower in the relaxation-time approximation.", "Our own correction for the longest sound waves, which phono3py's mesh samples poorly, gives 10% of the conductivity.", "Tunnelling isn't calculated again for the mean values without four-phonon scattering, with one isotope of each element and in grains, but is held at 0.28 W/(m K).", "By the fitted force constants, the lowest optical mode at Γ is 110 cm⁻¹, with 46% of its kinetic energy on Zn, 30% on S and 24% on Mg; and the lowest mode of the waves that double the cell, at R, is 73 cm⁻¹, with 60% of its kinetic energy on Zn and 31% on S.", "A separate calculation of its harmonic spectrum, by frozen waves, found no imaginary mode at its own wavevectors."]}, "run_times": {"this_property": ["Drawing of randomly displaced supercells: 1 s on 4 vCPUs (AMD EPYC).", "r²SCAN single point, 30 runs: from 5 s (40 atoms, 2×2×2 k-mesh) to 17 s (24 atoms, 3×3×3 k-mesh) on 16 vCPUs (AMD EPYC), summing to 4.8 min.", "r²SCAN single point, 52 runs: from 9 s (24 atoms, 2×2×2 k-mesh) to 25 s (32 atoms, 12 k-points) on 4 vCPUs (AMD EPYC), summing to 14 min.", "r²SCAN DFPT permittivity and Born charges with their ground state (8 atoms, 54 k-points, further k-points of its own for the field's response): 15 s on 4 vCPUs (AMD EPYC).", "phono3py and FourPhonon, phonon Boltzmann transport with three-phonon scattering and randomly sampled four-phonon processes, after a fit of force constants to given forces (8 atoms, 1,331 three-phonon q-points): 67 s on 16 vCPUs (Intel Xeon).", "Together these used 2.5 vCPU-hours."]}}